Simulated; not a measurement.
{"material": "amorphous Fe₆₃Co₂₆P₁₁", "nominal_atomic_percent": {"Co": 26.0, "Fe": 63.0, "P": 11.0}, "how_its_cells_were_made": "The learned potential PET-OMat-S 1.0 cooled 4 melts of about 100 atoms (starting temperature 1600 to 1700 K) at 17 to 19 K/ps, with its pressure corrected to DFT's, to 45% of their starting temperature, and then to 300 K in a few ps. VASP, in r²SCAN at one k-point, with collinear spin from a ferromagnetic start, then relaxed each glass's atoms and volume at 0 K. So fast a quench leaves more disorder than a real glass has, and the composition may really crystallise or unmix.", "cell": "Number 3 of 4. One cell's values scatter about the glass's.", "atoms_in_the_cell": {"Co": 25, "Fe": 61, "P": 11}, "structure": {"method": "A learned potential's quench, relaxed in r²SCAN by VASP.", "cubic_cell_side_angstrom": 10.439, "positions_angstrom": {"Co": [[9.74, 2.27, 2.34], [8.5, 0.25, 1.33], [8.73, 2.76, 7.59], [5.31, 7.94, 8.14], [7.77, 3.93, 3.33], [1.73, 9.3, 0.5], [5.62, 4.13, 4.97], [3.54, 5.54, 2.0], [2.08, 2.91, 6.58], [3.29, 7.46, 7.17], [2.49, 3.12, 9.46], [1.77, 1.48, 1.61], [2.61, 0.5, 5.28], [0.11, 10.29, 2.52], [7.12, 4.61, 0.62], [0.39, 7.59, 3.65], [6.8, 0.47, 10.22], [3.39, 3.71, 4.04], [0.95, 10.34, 8.66], [4.58, 1.77, 9.68], [8.64, 8.89, 3.49], [3.74, 3.05, 1.54], [5.79, 6.6, 1.52], [4.53, 6.24, 4.03], [8.18, 4.83, 6.0]], "Fe": [[8.83, 0.53, 8.75], [7.53, 7.07, 7.23], [8.01, 4.9, 8.5], [9.78, 8.78, 9.68], [6.28, 10.39, 2.21], [2.26, 9.78, 2.98], [4.13, 8.17, 2.35], [0.48, 2.32, 8.47], [5.45, 2.09, 3.4], [6.99, 6.15, 4.46], [1.9, 4.86, 0.49], [1.41, 7.96, 8.56], [7.22, 2.41, 5.3], [8.59, 6.56, 10.33], [0.03, 4.67, 6.81], [0.34, 0.91, 6.5], [4.5, 10.13, 4.01], [6.73, 0.07, 4.83], [6.26, 6.4, 9.6], [7.48, 8.68, 9.18], [3.03, 1.17, 7.74], [8.28, 6.39, 2.46], [9.94, 8.28, 1.54], [1.1, 6.98, 6.15], [0.61, 6.75, 10.33], [3.39, 7.09, 10.23], [9.69, 9.0, 7.15], [0.0, 0.68, 0.2], [2.9, 8.17, 4.76], [6.33, 8.23, 3.27], [0.47, 9.47, 4.88], [1.05, 1.67, 4.04], [2.0, 7.45, 1.8], [8.67, 2.52, 10.2], [4.6, 4.49, 10.39], [1.96, 9.38, 6.8], [9.82, 6.68, 8.07], [5.59, 4.49, 2.57], [4.27, 3.54, 7.82], [5.29, 7.98, 5.5], [5.57, 5.82, 6.63], [9.68, 2.86, 5.25], [6.52, 3.11, 9.25], [9.31, 6.94, 5.33], [5.28, 8.75, 0.28], [2.1, 5.95, 3.85], [4.48, 2.0, 5.67], [4.42, 9.89, 6.58], [1.39, 3.78, 2.56], [6.94, 9.58, 7.07], [7.53, 8.5, 1.13], [6.16, 2.41, 1.1], [9.35, 4.44, 1.24], [9.84, 5.01, 3.97], [3.18, 5.25, 6.04], [3.36, 9.38, 9.03], [10.25, 4.52, 9.31], [1.91, 5.42, 8.36], [9.17, 0.66, 4.31], [6.1, 1.44, 7.41], [4.13, 0.39, 1.34]], "P": [[0.28, 5.99, 2.08], [0.5, 2.95, 0.46], [7.55, 8.34, 5.3], [5.45, 10.11, 8.73], [2.48, 0.86, 10.05], [6.52, 3.69, 7.04], [8.41, 0.8, 6.47], [3.26, 1.56, 3.28], [7.66, 1.7, 3.04], [4.22, 5.81, 8.43], [1.3, 4.03, 4.9]]}}, "density": {"method": "The volume that VASP's r²SCAN gave after the learned potential's quench.", "known_error": "Against 31 measured amorphous metals it was 3% high on average, and its root-mean-square error in a change was 9%.", "g_per_cm3": 7.62}}